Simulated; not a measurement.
{"formula": "ZnSeO3", "space_group": "Pbca", "property": "relaxed structure and ground state", "method": {"name": "vdW-DF-cx", "program": "VASP 6.6.1", "in_general": "The crystal is relaxed with density functional theory in VASP, a plane-wave PAW code, using vdW-DF-cx, a nonlocal van der Waals functional, with spin. DFT starts from a learned potential's guess (PET-MAD or PET-OMat) where that lies near the starting structure, and from the starting structure too where the guess goes far. A few collinear magnetic orders are tried wherever a moment survives, and the relaxation keeps the starting symmetry unless such an order lowers it. All this is at 0 K, for perfectly ordered crystals, without zero-point energy, spin–orbit coupling or a Hubbard U. VASP gives the energies, forces and stresses, and our own optimiser moves the atoms and the cell, with the stress corrected for the finite cutoff."}, "values": {"volume_Å3_per_atom": 13.29, "density_g_per_cm3": 4.81, "formation_energy_eV_per_atom": -1.126, "band_gap_eV": 4.07, "least_direct_gap_eV": 4.07, "magnetic_order": "none"}, "structure": {"cell": {"a": 6.209, "b": 12.023, "c": 7.124}, "sites": [["Zn", "8c", 0.1375, 0.0954, 0.1068], ["Se", "8c", 0.1106, 0.1446, 0.5493], ["O", "8c", 0.0182, 0.5907, 0.1518], ["O", "8c", 0.1532, 0.5674, 0.5394], ["O", "8c", 0.2049, 0.232, 0.9591]], "relaxed_in": "vdW-DF-cx", "starting_structure": "a measured one from the Crystallography Open Database", "before_relaxation": {"space_group": "Pbca", "cell": {"a": 6.225, "b": 11.976, "c": 7.188}, "sites": [["Zn", "8c", 0.1352, 0.0957, 0.1074], ["Se", "8c", 0.1118, 0.1425, 0.5445], ["O", "8c", 0.0154, 0.5932, 0.1518], ["O", "8c", 0.1602, 0.5655, 0.5311], ["O", "8c", 0.202, 0.234, 0.9657]]}}, "measured": ["Measured at an unlisted temperature: a = 6.225 Å, b = 11.976 Å and c = 7.188 Å (Bensch and Günter, Zeitschrift für Kristallographie 174, 291, 1986; COD 9017370). The relaxed volume is 0.8% smaller. In the measured cell, the relaxed fractional coordinates put every atom within 0.08 Å of its measured place."], "notes_on_the_results": {"notes": ["Relaxed ZnSeO₃: space group Pbca, 40 atoms in the primitive cell, 13.29 Å³ per atom, 4.81 g/cm³", "Neighbours: Zn has 5 O at 1.97 to 2.16 Å. Se has 3 O (1 at 1.72, 1 at 1.74 and 1 at 1.76 Å) [SeO₃ trigonal pyramid]. O1 has 1 Se at 1.76 Å and 2 Zn at 1.97 and 2.16 Å. O2 has 1 Se at 1.74 Å and 2 Zn at 2.02 and 2.11 Å. O3 has 1 Se at 1.72 Å and 1 Zn at 1.99 Å (Se–O–Zn 116°). The shortest Zn–Zn distance is 3.24 Å.", "Formation energy: −1.126 eV per atom, from hcp Zn (space group P6_3/mmc), trigonal Se (space group P3_121) and O₂ molecules.", "Magnetism: no moments survive from a start with parallel spins.", "Band gap (vdW-DF-cx): 4.07 eV, direct, at a point near k = (0.25, 0, 0.33). Here k is in the reciprocal axes of the conventional cell."]}, "run_times": {"this_calculation": ["The learned potential PET-MAD, first guess at the structure, which DFT may not use (40 atoms): 11 s on 4 vCPUs (Intel Xeon).", "VASP, vdW-DF-cx single point, 2 runs (40 atoms): 4.1 min (12 k-points, spin-polarised, light settings) and 7.9 min (48 k-points) on 32 vCPUs (AMD EPYC).", "The learned potential PET-OMat, finite-difference Hessian to precondition DFT's relaxation (40 atoms): 17 s on 4 vCPUs (AMD EPYC).", "VASP, vdW-DF-cx relaxation (40 atoms, 12 k-points, 4 steps): 8.8 min on 32 vCPUs (Intel Xeon).", "VASP, vdW-DF-cx single point with band energies (40 atoms, 18 k-points, bands at 89 k-points): 19 min on 32 vCPUs (AMD EPYC).", "Together these used 21 vCPU-hours."]}}